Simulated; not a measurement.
{"formula": "Cu2CdGeTe3S", "space_group": "Cm", "property": "Raman spectrum", "method": {"name": "harmonic modes at Γ, from force constants by displacements in r²SCAN+rVV10, and Born charges and Raman tensors by perturbation theory in r²SCAN, with Placzek's formula for a powder's areas at 532 nm and 300 K, off resonance", "program": "The DFT code, with our own scripts for the modes, their symmetries and their areas", "known_error": "In our tests on 40 insulators, half of 110 measured Raman lines were met within 1.4%, and nine in ten within 7%."}, "notes": ["Strongest means of largest area. Widths aren't calculated, and a narrow line may stand taller.", "Only a few kinds of bond are examined in naming a mode's motion, so it may also stretch others.", "Copper's filled 3d levels lie too high in r²SCAN, which often makes the gap far too narrow, so the electrons' response may be several times too large.", "Stability away from Γ wasn't calculated.", "The values leave out spin–orbit coupling.", "The remaining notes are on the crystal's structure and ground state.", "The ground state's two gaps alone don't show whether spin–orbit coupling has inverted the bands.", "r²SCAN+rVV10 puts Cu's and Ag's filled d levels too high, so such a compound's gap is typically 0.6 to 1.1 eV too narrow, and can close."], "caution": "Some of these results are doubtful; see the notes after them.", "structure": {"cell": {"a": 8.445, "b": 8.477, "c": 7.086, "beta": 125.56}, "sites": [["Cu", "4b", 0, 0.2242, 0], ["Cd", "2a", 0.4713, 0, 0.4572], ["Ge", "2a", 0.0076, 0, 0.4664], ["Te", "2a", 0.6253, 0, 0.1921], ["Te", "4b", 0.1309, 0.2377, 0.7524], ["S", "2a", 0.0962, 0, 0.2144]], "relaxed_in": "r²SCAN+rVV10", "starting_structure": "a calculated one from the Open Quantum Materials Database"}, "values": {"lines_allowed_by_symmetry": 21, "strongest_line_cm-1": null, "strongest_line_percent_of_area": null, "strongest_line_efficiency_1e-9_per_cm_per_sr": null, "total_efficiency_1e-9_per_cm_per_sr": null, "lines": [{"frequency_cm-1": 45, "symmetry": "A″", "area_percent_of_strongest": null, "kinetic_energy_and_motion": "Te 40%, Cu 28%, Cd 28%"}, {"frequency_cm-1": 46, "symmetry": "A′", "area_percent_of_strongest": null, "kinetic_energy_and_motion": "Te 39%, Cd 35%, Cu 19%"}, {"frequency_cm-1": 67, "symmetry": "A″", "area_percent_of_strongest": null, "kinetic_energy_and_motion": "Cu 64%, Te 31%"}, {"frequency_cm-1": 68, "symmetry": "A′", "area_percent_of_strongest": null, "kinetic_energy_and_motion": "Cd 51%, Te 31%"}, {"frequency_cm-1": 80, "symmetry": "A″", "area_percent_of_strongest": null, "kinetic_energy_and_motion": "Te 53%, Cu 29%"}, {"frequency_cm-1": 85, "symmetry": "A′", "area_percent_of_strongest": null, "kinetic_energy_and_motion": "Te 34%, Cu 29%, Ge 23%"}, {"frequency_cm-1": 127, "symmetry": "A′", "area_percent_of_strongest": null, "kinetic_energy_and_motion": "Cu 78%"}, {"frequency_cm-1": 136, "symmetry": "A′", "area_percent_of_strongest": null, "kinetic_energy_and_motion": "Te 62%, Cd 30%"}, {"frequency_cm-1": 136, "symmetry": "A″", "area_percent_of_strongest": null, "kinetic_energy_and_motion": "Cd 40%, Cu 38%, Te 20%"}, {"frequency_cm-1": 149, "symmetry": "A″", "area_percent_of_strongest": null, "kinetic_energy_and_motion": "Te 62%, Cu 31%"}, {"frequency_cm-1": 155, "symmetry": "A′", "area_percent_of_strongest": null, "kinetic_energy_and_motion": "Te 68%, Cd 24%"}, {"frequency_cm-1": 155, "symmetry": "A′", "area_percent_of_strongest": null, "kinetic_energy_and_motion": "Te 52%, Cu 45%"}, {"frequency_cm-1": 158, "symmetry": "A″", "area_percent_of_strongest": null, "kinetic_energy_and_motion": "Te 69%, Cu 29%"}, {"frequency_cm-1": 162, "symmetry": "A″", "area_percent_of_strongest": null, "kinetic_energy_and_motion": "Cu 48%, Te 42%"}, {"frequency_cm-1": 172, "symmetry": "A′", "area_percent_of_strongest": null, "kinetic_energy_and_motion": "Cu 53%, Te 40%"}, {"frequency_cm-1": 177, "symmetry": "A′", "area_percent_of_strongest": null, "kinetic_energy_and_motion": "Ge 34%, Te 28%, Cu 22%"}, {"frequency_cm-1": 220, "symmetry": "A″", "area_percent_of_strongest": null, "kinetic_energy_and_motion": "Ge 70%, Te 30%"}, {"frequency_cm-1": 225, "symmetry": "A′", "area_percent_of_strongest": null, "kinetic_energy_and_motion": "Ge 69%, Te 26%"}, {"frequency_cm-1": 266, "symmetry": "A′", "area_percent_of_strongest": null, "kinetic_energy_and_motion": "S 87%"}, {"frequency_cm-1": 281, "symmetry": "A″", "area_percent_of_strongest": null, "kinetic_energy_and_motion": "S 83%, Cu 16%; stretches Cu–S"}, {"frequency_cm-1": 318, "symmetry": "A′", "area_percent_of_strongest": null, "kinetic_energy_and_motion": "S 74%, Ge 24%; stretches Ge–S"}], "optical_modes_by_where_symmetry_allows_them": {"Raman and infrared": "12A′ + 9A″"}, "mean_electronic_permittivity": null}, "ground_state": {"method": "r²SCAN+rVV10", "program": "dft", "energy_above_hull_meV_per_atom": 34, "magnetic_order": "none"}, "notes_on_the_results": {"notes": ["In r²SCAN+rVV10 the crystal has almost no gap, so any laser would be in resonance.", "In r²SCAN+rVV10 the least direct gap is only 0.26 eV, under our limit of 0.3 eV, below which the response to a field may not be converged.", "In r²SCAN+rVV10 the least direct gap is only 0.26 eV, under our limit of 0.7 eV, below which a response of third order depends strongly on the gap, and may not be converged. So the lines' areas, the permittivity and any longitudinal frequency are unsettled, and nothing that rests on them counts as a value.", "Its lines under 50 cm⁻¹ aren't counted among the strongest, in the shares or in the efficiencies. They lie close to the laser's own line, and their areas go nearly as the inverse square of an unsure frequency. As calculated, and in percent of the strongest line above 50 cm⁻¹, those areas are 9 at 45 and 9 at 46 cm⁻¹.", "By the unsettled areas, the line of largest area above 50 cm⁻¹, at 177 cm⁻¹ and of symmetry A′, has an efficiency of 75405 × 10⁻⁹ per cm and steradian, and 25% of the area of all the transverse lines above 50 cm⁻¹. Together, they have 297602 × 10⁻⁹ per cm and steradian.", "In the vibration at 177 cm⁻¹, with the largest move of an atom taken as 0.1 Å, the first-order changes of length include +0.07 Å for Cu–S (2.27 Å long), +0.02 Å for Ge–S (2.30 Å long), −0.06 to +0.05 Å for Cu–Te (2.56 to 2.60 Å long, and changing most at 2.56), +0.06 Å for Cd–S (2.58 Å long), −0.09 to −0.05 Å for Ge–Te (2.61 to 2.63 Å long, and changing most at 2.63) and −0.04 to +0.04 Å for Cd–Te (2.80 to 2.84 Å long).", "For the three strongest lines above 50 cm⁻¹ by the unsettled areas, the sites with at least 15% of the kinetic energy are: Ge (34%) and Cu (22%) in the A′ line at 177 cm⁻¹; Cu (45%), Te2 (37%) and Te1 (15%) in the A′ line at 155 cm⁻¹; Te2 (50%) and Cu (29%) in the A″ line at 80 cm⁻¹. An element's sites are numbered in the structure's order.", "With a least direct gap of only 0.26 eV in r²SCAN+rVV10, the Raman strengths are rough, and in our test a gap of 1.2 eV gave ZnO the wrong strongest line. They grow fast as a gap narrows, so any error in the gap shows in them, and a laser of 2.33 eV that is near the real gap, or above it, gives other strengths, by resonance.", "Polar modes are given at their transverse frequencies, with only the Raman area that is scattered within about 15 cm⁻¹ of those. Their longitudinal and oblique waves scatter at other frequencies, up to 329 cm⁻¹, and are left out of the lines, the total and the shares."]}, "run_times": {"this_property": ["r²SCAN+rVV10 finite-difference Γ-point phonons with their ground state (8 atoms, 200 k-points): 3.9 min on 16 vCPUs (AMD EPYC).", "r²SCAN+rVV10 finite-difference Γ-point phonons with their ground state (8 atoms, 800 k-points): 8.1 min on 16 vCPUs (AMD EPYC).", "r²SCAN DFPT permittivity and Born charges with their ground state (8 atoms, 200 k-points, further k-points of its own for the field's response): 2.9 min on 16 vCPUs (AMD EPYC).", "r²SCAN DFPT Raman tensors and χ⁽²⁾ with their ground state (8 atoms, 4×4×4 k-mesh, 486-point k-mesh for the density and further k-points of its own for the field's response): 40 min on 16 vCPUs (AMD EPYC).", "Together these used 15 vCPU-hours."]}}